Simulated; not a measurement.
{"formula": "Bi2Se3", "space_group": "R-3m", "property": "the formation energy and the cohesive energy", "method": {"name": "the RPA on formation and cohesion, starting from the crystal as relaxed in r²SCAN+rVV10", "program": "VASP 6.6.1", "as_run": ["VASP calculated the energy by the RPA, with exact exchange, on r²SCAN's orbitals, for the structure that r²SCAN+rVV10 relaxed, and moved no atom."], "by_quantity": ["formation energy, cohesive energy: RPA"], "in_general": "Exact exchange plus correlation in the random-phase approximation (RPA), on r²SCAN's orbitals, for the relaxed crystal, its elements and most free atoms, without vibrations. It takes metals and magnets. In our tests it missed 41 measured formation enthalpies by 0.05 eV per atom on average, and r²SCAN by 0.07. Twelve light insulators' cohesive energies were 0.1 to 0.4 eV per atom below the measurements in Goldzak et al. (2022). VASP gives the exchange and correlation energies. In a second check, our DFT code repeats them for the crystal and most elements, but no free atom. Our own scripts combine and extrapolate runs with several cutoffs, k-meshes, boxes and frozen cores.", "caveats": ["The error is judged from the changes with the k-mesh and from tests against a second program. The cohesive energy's error also has an allowance for the free atoms, which is largest, and partly a guess, for an open d shell. Both errors leave out the RPA's own error.", "The RPA's orbitals, r²SCAN's and not PBEsol's, were chosen here partly because they matched measured energies and volumes slightly better, in tests that may have included this crystal."]}, "notes": ["VASP calculated the energy by the RPA, with exact exchange, on r²SCAN's orbitals, for the structure that r²SCAN+rVV10 relaxed, and moved no atom.", "The error is judged from the changes with the k-mesh and from tests against a second program. The cohesive energy's error also has an allowance for the free atoms, which is largest, and partly a guess, for an open d shell. Both errors leave out the RPA's own error. Between two forms of one formula the elements cancel, which usually leaves an error of 0.01 to 0.025 eV per atom. The calculations went as far as 32 k-points for Bi₂Se₃."], "values": {"formation_energy_by_the_RPA_in_eV_per_atom": -0.41, "cohesive_energy_by_the_RPA_in_eV_per_atom": 2.84}, "structure": {"cell": {"a": 4.144, "c": 29.347}, "sites": [["Bi", "6c", 0, 0, 0.3992], ["Se", "3a", 0, 0, 0], ["Se", "6c", 0, 0, 0.2145]], "relaxed_in": "r²SCAN+rVV10", "starting_structure": "a measured one from the Crystallography Open Database"}, "notes_on_the_results": {"notes": ["Formation energy by the RPA: −0.41 ± 0.03 eV per atom, from rhombohedral Bi (space group R-3m) and trigonal Se (space group P3_121), whose energies were found beforehand. Solid Bi and Se are as r²SCAN+rVV10 relaxed them.", "r²SCAN+rVV10 itself gives a formation energy of −0.439 eV per atom.", "Cohesive energy by the RPA: 2.84 ± 0.06 eV per atom, from free atoms, without zero-point motion. For comparison, it gives 2.52 for rhombohedral Bi and 2.37 for trigonal Se, in eV per atom.", "r²SCAN+rVV10 itself gives a cohesive energy of 3.08 eV per atom. On the same structure as the RPA, exact exchange alone gives 0.5 eV per atom. All of these leave out spin–orbit coupling, which lowers a free atom of Bi, whose shell is open. That alone would make a measured cohesive energy lower, by up to about 0.44 eV per atom."], "on_the_method": {"uncertainty_of_the_calculation": {"formation energy": "0.03 eV per atom", "cohesive energy": "0.06 eV per atom"}}}, "run_times": {"this_calculation": ["Choice of k-meshes: 2 s on 4 vCPUs (Intel Xeon).", "VASP, r²SCAN ground state, 5 runs (5 atoms): from 12 s (16 k-points) to 68 s (864 k-points) on 16 vCPUs, summing to 2.1 min.", "VASP, RPA@r²SCAN total energy with its ground state (5 atoms, 16 k-points, 400 eV cutoff, all bands, 267 eV response cutoff): 10 min on 32 vCPUs (AMD EPYC).", "VASP, EXX@r²SCAN energy with its ground state, 2 runs (5 atoms, 16 k-points): 28 to 51 s each on 16 vCPUs.", "VASP, RPA@r²SCAN total energy at reduced cutoffs with its ground state (5 atoms, 16 k-points, 320 eV cutoff, bands to 220 eV, 150 eV response cutoff): 3.2 min on 16 vCPUs (AMD EPYC).", "VASP, RPA@r²SCAN total energy at reduced cutoffs with its ground state (5 atoms, 32 k-points, 320 eV cutoff, bands to 220 eV, 150 eV response cutoff): 4.5 min on 32 vCPUs (AMD EPYC).", "Together these used 9.5 vCPU-hours."]}}